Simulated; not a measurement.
{"formula": "C10H12Cl2CuN4O2", "space_group": "P-1", "property": "Bader charges", "method": {"name": "r²SCAN+rVV10, with Bader's analysis of the density", "program": "our DFT code", "known_error": "In our tests on over 100 crystals, our DFT code's and VASP's mean charges of an element differed by 0.01 e in the median, and by about 0.3 e at most, in perchlorates, where our DFT code's match a calculation with all the electrons."}, "notes": ["Sites are numbered by element in the order of the structure's list, and are given only where an element's atoms differ by 0.05 e or more.", "A Bader charge is not an oxidation state: in a salt it's usually smaller, and in an alloy it also counts how the atoms share the space.", "Our own script averages the atoms' charges, and gives any maximum of the density on a bond between two like atoms of a non-metal or metalloid to those atoms.", "The remaining notes are on the crystal's structure and ground state.", "r²SCAN binds monovalent Cu in halides too weakly against divalent Cu and the metal, by 0.3 to 0.5 eV for each Cu atom in our tests against measurement. So it makes the real CuCl, CuBr and CuI unstable, and halides with less Cu too stable.", "Without a U, the gap in r²SCAN+rVV10 of a compound with moments on an open d shell can be several times too narrow.", "r²SCAN+rVV10 can choose the wrong magnetic order, or give one to a crystal that really has none."], "values": {"mean_charges_e": {"Cu": 1.05, "C": 0.66, "O": -1.15, "N": -1.3, "H": 0.09, "Cl": -0.65}, "charges_of_unlike_sites_e": {"C1": 0.56, "C2": 0.5, "C3": 0.59, "C4": 1.23, "C5": 0.42, "H1": 0.11, "H2": 0.06, "H3": 0.13, "H4": 0.13, "H5": 0.06, "H6": 0.07}, "mean_basin_volumes_Å3": {"Cu": 10.9, "C": 8.7, "O": 13.2, "N": 13.5, "H": 5.7, "Cl": 29.4}}, "structure": {"cell": {"a": 3.72, "b": 7.256, "c": 11.428, "alpha": 89.6, "beta": 88.26, "gamma": 82.18}, "sites": [["Cu", "1a", 0, 0, 0], ["C", "2i", 0.0173, 0.4428, 0.7569], ["C", "2i", 0.0454, 0.3368, 0.858], ["C", "2i", 0.1332, 0.9065, 0.2427], ["C", "2i", 0.1689, 0.7931, 0.3428], ["C", "2i", 0.3068, 0.7582, 0.5427], ["O", "2i", 0.2868, 0.869, 0.4378], ["N", "2i", 0.0296, 0.8392, 0.1436], ["N", "2i", 0.0907, 0.6205, 0.3441], ["H", "2i", 0.0849, 0.5835, 0.7587], ["H", "2i", 0.0462, 0.7114, 0.5631], ["H", "2i", 0.1339, 0.3881, 0.9393], ["H", "2i", 0.1934, 0.0482, 0.2427], ["H", "2i", 0.3796, 0.8496, 0.6104], ["H", "2i", 0.4864, 0.3627, 0.4677], ["Cl", "2i", 0.4278, 0.7899, 0.9083]], "relaxed_in": "r²SCAN+rVV10", "starting_structure": "a measured one from the Crystallography Open Database"}, "ground_state": {"method": "r²SCAN+rVV10", "program": "our DFT code", "energy_above_hull_meV_per_atom": 283, "magnetic_order": "antiferromagnetic"}, "notes_on_the_results": {"notes": ["The remaining notes are on the crystal's structure and ground state.", "Its volume ends 5% smaller than in the measured structure from which it began. The calculation leaves out thermal and zero-point expansion."]}, "run_times": {"this_property": ["Our DFT code, r²SCAN+rVV10 single point with Bader charges (62 atoms, 64 k-points, spin-polarised): 63 s on 16 vCPUs (AMD EPYC)."]}}